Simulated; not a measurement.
{"title": "Selective deposition: the packing of a layer of EtOH [ethanol] on amorphous TiO₂ with 4.1 OH per nm²", "series": [{"series": "Selective deposition: a layer of EtOH [ethanol] on each surface", "what_changes": "the surface"}, {"series": "Selective deposition: a layer of each inhibitor on amorphous TiO₂ with 4.1 OH per nm²", "what_changes": "the inhibitor"}], "layer": "a layer of C₂H₅O from EtOH, held by O–Ti bonds, in place of some of the face's OH", "equation": "EtOH + OH* → C₂H₅O* + H₂O", "notation": "A star marks what is bound to the surface.", "method": {"slab": "The slab is a free film of fixed area, which a learned potential quenched from the melt and r²SCAN+rVV10 relaxed. Its lower part is held, and its back is bare. r²SCAN+rVV10 chose the places of three split water molecules on top, and found none of the potential's annealed forms lower. For this record DFT relaxed all but the 47 held atoms of the slab's 117 (Ti₃₆H₆O₇₅), in a periodic cell of 13.00 by 13.00 Å at 120° (1.46 nm²) that is 30 Å high.", "dft": "Plane-wave PAW DFT, with a cutoff of 540 eV (around which the plane waves fade out), the Γ point alone, Gaussian smearing of 0.01 eV and a dipole correction. Each gas is one molecule in a box, at the same cutoff. Structures were converged on r²SCAN+rVV10's own forces, nearly always to 0.04 eV/Å, and to 0.1 unless a doubt says otherwise, by our optimiser, in which a learned potential only chooses the next point. Each energy is then a single point with a search for lower electronic states, magnetic ones included. The values in HSE06-D3(BJ), optB88-vdW, rev-vdW-DF2 and ωB97M-V are such single points on r²SCAN+rVV10's structures, and not those methods' own minima or saddles.", "form": "Its form is the product of a first reaction on the clean face: condensation of its O–H with the face's O–H group. Our rule on r²SCAN+rVV10's rates picked it as the likeliest to last, of the forms that were calculated.", "search": "Molecules were added one at a time, from 475 starts in all, which the potential PET-MAD (PET-MAD-S 1.6, learned from r²SCAN without spin), with D3(BJ) added, relaxed and ranked. In that search each took the lowest site that was left, and the earlier ones kept theirs, though DFT may have preferred other sites at each coverage. The best were also annealed from 450 K with a second learned potential. At each listed coverage DFT took a few steps from the best few of each search, and relaxed the lowest. A lower packing may exist."}, "known_errors": ["This method's transition states missed our check against measurements: r²SCAN+rVV10 put 18 of 19, mostly of small molecules on silicon and metals, lower against the gas than experiments do, and was off by 0.38 eV on average (76% of their mean size, or 3.7 decades in a rate at 250 °C), and rev-vdW-DF2 by 0.30 eV (59%). A second check judged r²SCAN+rVV10's mean errors by pass marks that we fixed beforehand. Its measurements are mostly of small molecules, and its desorptions mostly of weakly bound ones, near 200 K. The 55 free-energy barriers to desorption from metals were 22% off, mostly too high, which passes, but is no better than guessing one value for all (rev-vdW-DF2 was 30% off, mostly too low, and misses). Without Au and Ag r²SCAN+rVV10's error is 32%, which would miss. The 31 on bare oxides and graphite were 18% off, which passes (rev-vdW-DF2 was 29% off, and misses). The 20 prefactors of desorption were 1.5 decades off, mostly too high, which only just passes, but is no better than guessing one value for all. The 16 free-energy barriers to a first reaction on metals were 26% off, mostly too low, which misses (rev-vdW-DF2 was 26% off, mostly too low, and misses). The 14 free-energy barriers to a layer's decomposition on metals were 51% off, mostly too high, which misses, and is no better than guessing one value for all (rev-vdW-DF2 was 50% off, and misses). The worst was four times too high, in a perfect layer that left its fragments no free site, and 3 more layers gave no value. The 10 chances that a precursor reacts at a collision were 4.2 decades off, too high in 8, which misses, and is no better than guessing one value for all (rev-vdW-DF2 was 4.0 decades off, too high in 8, and misses). About half of those references are our estimates from the dose that saturates a face, whereas the calculation is for its best site. The 12 chances that H₂ or CH₄ reacts at a collision with a metal were 1.6 decades off, too high in 12, which passes (rev-vdW-DF2 was 1.0 decades off, too high in 10, and passes). The 43 full layers' densities were 27% off, which misses. On metals the outcome was right for 42 of 43 molecules that react on heating, and 18 of 27 that leave whole, which misses. Another 5 of its slowest cases hadn't ended. No rate was checked for a precursor of Mo, Ru or Hf, on a native oxide, or for any precursor on a layer.", "Of 30 random early layers that were searched again, twice as hard and from another seed, 28 (nine on conductors) were compared in r²SCAN+rVV10, as the other two had since been given another form. The full layer's count changed in 10 (36%), by one molecule in seven and by two in three, so its density is rough. At the same coverage the mean energy of adding moved by 0.05 eV on average (4% of its mean size), either way. The first molecule's moved by over 0.1 eV in five, and by 0.69 eV (32%) at most.", "This is one patch of 1.5 nm² of one glass, whose sites differ from each other and from other patches'. It has a hollow about 5 Å deep. In r²SCAN+rVV10 its three water molecules gain 1.35, 1.05 and 0.44 eV in turn, so the last is too weakly bound to stay even in moist air, and the second would probably desorb in a hot, dry reactor.", "Every molecule takes one form, that of the first on the clean face, and counts only if it lies about as close to the face as that. Later reactions, such as further bonds to the face or cross-links, are left out, as are the barriers to adding each molecule. The cell holds a whole number of molecules, so the density comes in steps of 0.68 per nm². A real layer has disorder and gaps that so small a cell can't show.", "Energies are electronic ones, extrapolated to no smearing, with no zero-point, thermal or entropy terms and no spin–orbit coupling. They hold for this slab and coverage, and the slab's size wasn't varied for this case.", "These are calculated steps on ideal slabs, and no forecast of whether or where a film grows, even where the methods agree. A rule that we built on such steps called 22 of 50 published cases of selective deposition rightly (44%), where always saying “no selectivity” gets 25."], "doubts": ["Some of these results are doubtful; see the notes after them."], "coverages": {"about": "An energy of adding is the equation's, for each molecule that was added since the row before, and is negative where that is favourable. Heights are those of each molecule's top atom above the clean face's four highest heavy atoms. The hidden share and the widest opening (a circle's diameter) are of the molecules' van der Waals spheres, seen from straight above. The spacing is the mean distance to the nearest molecule's foot. Charges are Bader's, for each molecule's largest fragment. All but the energies are r²SCAN+rVV10's.", "in_order": [{"molecules": 0, "per_nm2": 0.0, "protons_on_the_face": {"O–H": 6}, "dipole_e_Å": 0.3, "levels_from_the_vacuum_eV": {"highest_filled": -7.82, "lowest_empty": -4.6}}, {"molecules": 1, "per_nm2": 0.7, "energy_of_adding_eV": {"r²SCAN+rVV10": -0.41, "rev-vdW-DF2": -0.41, "optB88-vdW": -0.5, "HSE06-D3(BJ)": -0.46, "ωB97M-V": -0.4}, "bonds_to_the_face": {"O–Ti": {"for_each_molecule": 1.0, "mean_Å": 1.78}}, "heights_Å": [1.3], "spacing_Å": 13.0, "hidden_share": 0.14, "widest_opening_Å": 9.8, "charge_e": -0.47, "protons_on_the_face": {"O–H": 5}, "dipole_e_Å": 0.39, "levels_from_the_vacuum_eV": {"highest_filled": -7.45, "lowest_empty": -4.49}}, {"molecules": 2, "per_nm2": 1.4, "bonds_to_the_face": {"O–Ti": {"for_each_molecule": 1.0, "mean_Å": 1.78}}, "hydrogen_bonds": {"the face's O–H to its O": {"for_each_molecule": 0.5, "mean_Å": 2.09}}, "heights_Å": [1.0, 1.2], "spacing_Å": 6.4, "hidden_share": 0.27, "widest_opening_Å": 7.8, "charge_e": -0.47, "protons_on_the_face": {"O–H": 4}, "dipole_e_Å": 0.52, "levels_from_the_vacuum_eV": {"highest_filled": -7.29, "lowest_empty": -4.31}}, {"molecules": 3, "per_nm2": 2.0, "bonds_to_the_face": {"O–Ti": {"for_each_molecule": 1.0, "mean_Å": 1.78}}, "hydrogen_bonds": {"the face's O–H to its O": {"for_each_molecule": 0.3, "mean_Å": 2.07}}, "heights_Å": [0.9, 1.1, 2.6], "spacing_Å": 5.2, "hidden_share": 0.4, "widest_opening_Å": 5.2, "charge_e": -0.48, "protons_on_the_face": {"O–H": 3}, "dipole_e_Å": 0.79, "levels_from_the_vacuum_eV": {"highest_filled": -6.96, "lowest_empty": -3.99}}, {"molecules": 4, "per_nm2": 2.7, "bonds_to_the_face": {"O–Ti": {"for_each_molecule": 1.2, "mean_Å": 1.88}}, "heights_Å": [0.7, 1.0, 2.6, 2.8], "spacing_Å": 3.7, "hidden_share": 0.5, "widest_opening_Å": 5.1, "charge_e": -0.51, "protons_on_the_face": {"O–H": 2}, "dipole_e_Å": 1.01, "levels_from_the_vacuum_eV": {"highest_filled": -6.69, "lowest_empty": -3.72}}, {"molecules": 5, "per_nm2": 3.4, "bonds_to_the_face": {"O–Ti": {"for_each_molecule": 1.2, "mean_Å": 1.85}}, "heights_Å": [0.8, 1.6, 2.3, 2.6, 3.0], "spacing_Å": 3.2, "hidden_share": 0.63, "widest_opening_Å": 4.4, "charge_e": -0.52, "protons_on_the_face": {"O–H": 1}, "dipole_e_Å": 1.25, "levels_from_the_vacuum_eV": {"highest_filled": -6.53, "lowest_empty": -3.42}}, {"molecules": 6, "per_nm2": 4.1, "is": "the full layer", "bonds_to_the_face": {"O–Ti": {"for_each_molecule": 1.5, "mean_Å": 1.95}}, "heights_Å": [0.6, 0.6, 0.7, 2.3, 2.6, 3.1], "spacing_Å": 2.6, "hidden_share": 0.69, "widest_opening_Å": 3.2, "charge_e": -0.55, "dipole_e_Å": 1.33, "levels_from_the_vacuum_eV": {"highest_filled": -6.23, "lowest_empty": -3.24}}]}, "full_layer": {"criterion": "By our own criterion the layer is full once further molecules would each gain over 0.6 eV less than the first, on average. That includes 0.1 eV, as its first molecule lies deeper than in the separate calculation on the clean face. The rest is the least limit that we use.", "molecules": 6, "per_nm2": 4.1, "beyond": "The search saw no open site left of the sort that this form needs.", "count_by_each_method_among_the_listed_coverages": {"r²SCAN+rVV10": 6, "rev-vdW-DF2": 6, "optB88-vdW": 6, "HSE06-D3(BJ)": 6, "ωB97M-V": 6}}, "values": [{"quantity": "the energy of adding the first molecule", "eV": {"r²SCAN+rVV10": -0.41, "rev-vdW-DF2": -0.41, "optB88-vdW": -0.5, "HSE06-D3(BJ)": -0.46, "ωB97M-V": -0.4}, "agreement": "The slab's 5 methods with dispersion agree on the sign, and span 0.10 eV, or 24% of r²SCAN+rVV10's value."}, {"quantity": "the mean energy of adding a molecule, up to the full layer", "eV": {"r²SCAN+rVV10": -0.14, "rev-vdW-DF2": -0.14, "optB88-vdW": -0.23, "HSE06-D3(BJ)": -0.17, "ωB97M-V": -0.15}, "agreement": "The slab's 5 methods with dispersion agree on the sign, and span 0.09 eV, or 64% of r²SCAN+rVV10's value."}], "structure": {"about": "The full layer as r²SCAN+rVV10 relaxed it, in Å, without the hydrogens on carbon. The vacuum lies along +z.", "cell_in_the_plane": [[13.0, 0.0], [-6.5, 11.26]], "molecules": ["C 7.73 12.54 16.79; C 7.14 11.17 16.51; O 6.04 11.26 15.63", "C 7.49 6.22 18.48; C 6.03 5.85 18.51; O 5.25 6.74 17.73", "C 3.61 12.44 19.27; C 4.25 11.85 18.03; O 3.26 11.69 17.01", "C 5.56 0.95 16.33; C 6.90 0.41 16.74; O 7.84 0.38 15.63", "C 0.20 5.56 16.81; C -1.29 5.79 16.68; O -1.56 6.66 15.57", "C -2.41 9.49 18.62; C -2.28 9.05 17.17; O -0.94 8.80 16.84"], "atoms_of_the_face_that_they_are_bonded_to": "Ti 2.83 10.14 15.78; Ti -2.94 6.41 14.34; Ti 9.08 1.89 15.78; Ti 5.16 7.65 16.20; Ti 5.49 10.85 13.99; Ti -0.14 8.25 15.26"}, "notes_on_the_results": {"doubts": ["Its first molecule's energy is -0.41 eV in r²SCAN+rVV10, where the separate calculation of its reactions on the clean face gave +0.13, at another site or in another pose or cell."]}, "run_times": ["search for a layer's packing with the learned potential PET-MAD and D3(BJ), 7 runs (125 to 173 atoms): 4 to 389 s each on 32 vCPUs (Intel Xeon).", "r²SCAN+rVV10 relaxation, with the learned potential PET-MAD choosing the steps, 3 runs (117 to 147 atoms): 31 to 83 s each on 16 vCPUs (AMD EPYC).", "r²SCAN+rVV10 single point, with a search for lower electronic states, 9 runs (117 to 153 atoms): 86 to 153 s each on 16 vCPUs (AMD EPYC, Intel Xeon).", "anneals by molecular dynamics, and relaxations with a learned potential, and not DFT, 6 runs (123 to 153 atoms): 120 to 135 s each on one shared H100.", "r²SCAN+rVV10 start of a relaxation, with the learned potential PET-MAD choosing the steps, 30 runs (123 to 153 atoms): 37 to 531 s each on 16 vCPUs (AMD EPYC, Intel Xeon).", "r²SCAN+rVV10 relaxation of a molecule in the DFT code, with the learned potential PET-MAD choosing the steps, 2 runs (3 to 9 atoms): 17 to 31 s each on 8 vCPUs (AMD EPYC).", "r²SCAN+rVV10 single point of a molecule in the DFT code, with a search for lower electronic states, 2 runs (3 to 9 atoms): 17 to 32 s each on 8 vCPUs (AMD EPYC, Intel Xeon).", "search for a layer's weakest molecule with the learned potential PET-MAD and D3(BJ) (165 atoms): 129 s on 16 vCPUs (Intel Xeon).", "rev-vdW-DF2 single point, with a search for lower electronic states, 8 runs (117 to 153 atoms): 53 to 185 s each on 16 vCPUs (AMD EPYC, Intel Xeon).", "optB88-vdW single point, with a search for lower electronic states, 8 runs (117 to 153 atoms): 57 to 774 s each on 16 vCPUs (AMD EPYC, Intel Xeon).", "HSE06-D3(BJ) single point, with a search for lower electronic states (117 atoms): 19 s on one H200.", "ωB97M-V single point, with a search for lower electronic states (117 atoms): 38 s on one H200.", "HSE06-D3(BJ) single point, with a search for lower electronic states, 7 runs (123 to 153 atoms): 20 to 21 s each on one H100.", "ωB97M-V single point, with a search for lower electronic states, 7 runs (123 to 153 atoms): 47 to 52 s each on one H100.", "rev-vdW-DF2 single point of a molecule in the DFT code, with a search for lower electronic states, 2 runs (3 to 9 atoms): 11 to 14 s each on 8 vCPUs (AMD EPYC).", "optB88-vdW single point of a molecule in the DFT code, with a search for lower electronic states, 2 runs (3 to 9 atoms): 11 to 14 s each on 8 vCPUs (AMD EPYC).", "HSE06-D3(BJ) single point of a molecule in the DFT code, with a search for lower electronic states, 2 runs (3 to 9 atoms): 11 to 16 s each on 8 vCPUs (AMD EPYC).", "ωB97M-V single point of a molecule in the DFT code, with a search for lower electronic states, 2 runs (3 to 9 atoms): 30 to 41 s each on 8 vCPUs (AMD EPYC)."]}